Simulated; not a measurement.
{"formula": "Mg2TiIn4", "space_group": "I4/mmm", "property": "optical response and colour of a metal", "method": {"name": "r²SCAN", "program": "dft", "known_error": "In our tests on 21 metals, its reflectance near 633 nm missed the measured one by 4 percentage points in the median, but by 19 to 28 in copper, TiN and AuAl₂, and in an earlier test by 38 in VN."}, "notes": ["The spectrum is that of independent particles, without local fields or spin–orbit coupling. The free electrons' damping isn't calculated, but taken as 0.1 eV. The transitions between bands are smeared by 0.1 eV, and their lifetimes, which would smooth peaks and dips, are left out.", "A reflectance is a flat surface's at normal incidence, and the colour is that of its mirror reflection in daylight. They and ε are means over polarisations. The film is free-standing and has that mean ε, and the sunlight is AM1.5G. The sphere is far smaller than the wavelength, and a value for a range is a mean over photon energy.", "The lowest plasmon is taken as the first energy at which ε₁ rises through zero with an ε₂ under 2, or under 5 if that zero is sharp. The strongest peak of energy loss can lie far higher. Over 8 eV ε₁ often grazes zero, so the plasmon can be many eV wide, and another zero could have counted. Its energy hasn't been tested against measurement."], "values": {"unscreened_plasma_energy_of_free_electrons_eV": 4.78, "polarisation_of_plasmon_and_onset": "none, as they are those of the mean ε", "lowest_plasmon_eV": 12.16, "interband_onset_eV": null, "reflectance_percent": {"450 nm": 66, "550 nm": 64, "633 nm": 62, "650 nm": 62}, "permittivity_at_633_nm": {"ε1": -1.1, "ε2": 32}, "interband_ε2": {"0.5 eV": 15, "0.75 eV": 22, "1 eV": 26, "1.25 eV": 34, "1.5 eV": 33, "2 eV": 32, "3 eV": 18, "5 eV": 5.3}, "plasmonic_quality_−ε1/ε2_at_633_nm": 0.04, "colour_CIELAB": {"L*": 84, "a*": -1, "b*": -2, "C*": 2}, "sunlight_absorbed_by_an_opaque_piece_percent": 38, "daylight_through_a_10_nm_film_percent": 13, "width_of_hyperbolic_range_eV": 0.0, "absorption_of_a_small_sphere_in_water_um2_per_um3": {"400 to 700 nm": 10, "700 to 1350 nm": 3.6}, "mean_interband_ε2_from_800_to_2500_nm": 27}, "structure": {"cell": {"a": 6.261, "c": 8.112}, "sites": [["Mg", "4c", 0, 0.5, 0], ["Ti", "2a", 0, 0, 0], ["In", "8f", 0.25, 0.25, 0.25]], "relaxed_in": "r²SCAN", "starting_structure": "a calculated one from the Alexandria database"}, "ground_state": {"method": "r²SCAN", "program": "dft", "energy_above_hull_meV_per_atom": 22, "magnetic_order": "none"}, "notes_on_the_results": {"notes": ["The free electrons' plasma energy is 4.78 eV (4.7 across c and 4.9 along c). The mean ε₁ first rises through zero at 0.79 eV, but with an ε₂ of 28 that is too damped to count as a plasmon. The lowest zero that is sharp, or has little loss, is the plasmon at 12.16 eV.", "Up to 8 eV, the mean ε₂ of the transitions between bands has a local peak of 37 at 1.7 eV. It is already over 1 at 0.3 eV, the lowest energy that is looked at, so no onset is given. A clear window, in which it stays under 1 just above the plasmon, is looked for only where the plasmon lies under 5 eV.", "At 633 nm, by axis, ε is 1.2 + 33i across c and −5.8 + 30i along c. Depending on the polarisation, it reflects 61% across c and 63% along c, a contrast of 2 points.", "The absorption of a small sphere of it in water has no strong, clear peak between 0.5 and 5 eV, but rises to 64 μm² per μm³ by 5 eV. The sphere's plasmon needs ε₁ near −3.5 and a small ε₂.", "From 1.59 eV to 2.16 eV, ε₁ is negative for one polarisation and positive for another, and that is the widest of several such stretches. But to count as hyperbolic it has to be larger in size than ε₂ in both, and no such range is 0.05 eV wide. Within that stretch it comes nearest at 1.77 eV, where ε is 6.8 + 41i across c and −4.9 + 32i along c."]}, "run_times": {"this_property": ["r²SCAN single point with independent-particle optics (7 atoms, 7×7×7 k-mesh, 96 bands, k·p interpolation between the k-points): 48 s on 4 vCPUs (AMD EPYC)."]}}